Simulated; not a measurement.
{"formula": "CaAu0.5Zn1.5", "space_group": "Imma", "property": "random alloy", "of": {"alloy": "Ca(Au1-xZnx)2", "x": 0.75}, "method": {"name": "r²SCAN on a special quasirandom cell of 60 atoms, at 0 K and without the entropy of mixing", "program": "The DFT code, and icet 4.0 for the arrangement", "known_error": "We have no test on such alloys, and in our tests on eight alloys of two metals, the mixing energy missed the measured or fitted one by 17 meV per atom on average, and by 48 in Cu–Au."}, "notes": ["Neither end member was found to have moments, and the cell was calculated without spin.", "The formation energy is relative to fcc Ca, hcp Zn and fcc Au."], "values": {"mixing_energy_meV_per_atom": -41.8, "interaction_parameter_eV_per_shared_site": -0.334, "formation_energy_eV_per_atom": -0.471, "density_g_per_cm3": 6.25, "volume_Å3_per_atom": 20.96, "volume_above_vegards_law_percent": -0.5}, "structure": {"cell": {"a": 4.549, "b": 7.304, "c": 7.571}, "sites": [["Ca", "4e", 0, 0.25, 0.0497], [{"Au": 0.25, "Zn": 0.75}, "8h", 0, 0.0599, 0.6639]], "relaxed_in": "r²SCAN", "starting_structure": "one between the relaxed CaAu2 and CaZn2, both begun in the structure of CaAu2, which is a measured one from the Crystallography Open Database"}, "ground_state": {"method": "r²SCAN", "program": "dft", "energy_above_hull_meV_per_atom": 18}, "notes_on_the_results": {"notes": ["Among measured and predicted phases the hull is of CaZn2 (Imma) and CaAuZn (Pnma), and lies 60 meV per atom below the end members in this structure, from which the mixing energy is taken.", "The mixing energy takes the end members on their usual meshes, and would be −41.2 meV per atom with them on the cell's own k-points. In our tests on small cells of metals, the k-points left errors of up to 4 meV per atom in the mixing energy.", "The structure is the supercell's average, in CaAu2's symmetry, and the atoms lie up to 0.20 Å from its sites. A learned potential took the relaxation's first steps, and DFT finished it.", "Another structure of this formula, one from OQMD in space group Cm, lies 8 meV per atom below the crystal. That structure has a formation energy of −0.478 eV per atom and 20.9 Å³ per atom, and is listed with 6 atoms in its primitive cell. On its own mesh of k-points, that structure's gap is zero in r²SCAN."]}, "run_times": {"this_property": ["r²SCAN single point, 5 runs (6 atoms): from 7 s (288 k-points, light settings) to 10 s (648 k-points) on 4 vCPUs (AMD EPYC), summing to 42 s.", "r²SCAN relaxation (6 atoms, 288 k-points, 5 steps): 13 s on 4 vCPUs (AMD EPYC).", "r²SCAN relaxation (6 atoms, 648 k-points, 5 steps): 10 s on 16 vCPUs (AMD EPYC).", "r²SCAN single point with band energies (6 atoms, 360 k-points, bands at 249 k-points): 9 s on 16 vCPUs (AMD EPYC).", "r²SCAN single point with density of states (6 atoms, 144 k-points, 1,152-point k-mesh for the density of states): 16 s on 4 vCPUs (AMD EPYC).", "r²SCAN+SOC single point with density of states (6 atoms, 144 k-points, 1,152-point k-mesh for the density of states): 21 s on 16 vCPUs (AMD EPYC).", "The learned potential PET-MAD, first guess at the structure, which DFT may not use (6 atoms): 8 s on 4 vCPUs (AMD EPYC).", "r²SCAN single point, 10 runs: from 7 s (6 atoms, 256 k-points, light settings) to 19 s (12 atoms, 128 k-points, spin-polarised, light settings) on 4 vCPUs (AMD EPYC), summing to 2.0 min.", "r²SCAN single point, 5 runs: from 10 s (12 atoms, 128 k-points, spin-polarised, light settings) to 3.5 min (60 atoms, 80 k-points) on 16 vCPUs (AMD EPYC), summing to 4.4 min.", "r²SCAN relaxation, 3 runs (6 atoms): from 7 s (144 k-points, 2 steps) to 18 s (320 k-points, 5 steps) on 4 vCPUs (AMD EPYC), summing to 34 s.", "r²SCAN relaxation (60 atoms, 36 k-points, 4 steps): 3.0 min on 16 vCPUs (AMD EPYC).", "r²SCAN single point with band energies (6 atoms, 360 k-points, bands at 317 k-points): 11 s on 16 vCPUs (AMD EPYC).", "The learned potential PET-MAD, relaxations of the shaken end members, with the choice of their supercell (60 atoms): 25 s on 4 vCPUs (AMD EPYC).", "icet and the learned potential PET-MAD, search for a special quasirandom structure, and its relaxation to start DFT from (60 atoms): 40 s on 4 vCPUs (AMD EPYC).", "Together these used 2.5 vCPU-hours.", "Of these, the runs added for a random alloy's supercell (methods run: r²SCAN, a learned potential) used 2.4 vCPU-hours.", "A calculation may also rest on runs that weren't added for it.", "Its runs, timed or not, include those on its pure end members."]}}